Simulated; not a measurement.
{"formula": "NaMgF3", "space_group": "Pm-3m", "property": "refractive index and optical absorption", "method": {"name": "r²SCAN by independent particles, moved to HSE06's gap, without excitons, local fields, phonons or spin–orbit coupling", "program": "dft", "known_error": "In our tests on 54 crystals with direct gaps over 1.2 eV, it missed the refractive index measured below the gap by 3% on average, while Abbe numbers were about a quarter too high, and absorption near the edge was often only half the measured."}, "notes": ["The onsets rest on HSE06's gap, which is too narrow in such halides, and leave out excitons, which lower a real edge and so take back part of that error. In our tests on five, that gap lay from 1.5 eV under the measured edge of absorption to 0.3 above it.", "The remaining notes are on the crystal's structure and ground state.", "A real form can lie above another if it is made at high pressure or temperature. DFT can also misrank two forms, as r²SCAN puts rutile above anatase, and hcp Co above bcc.", "The gap of a halide in r²SCAN is typically 25 to 35% too narrow, by our tests."], "structure": {"cell": {"a": 3.887}, "sites": [["Na", "1a", 0, 0, 0], ["Mg", "1b", 0.5, 0.5, 0.5], ["F", "3c", 0, 0.5, 0.5]], "relaxed_in": "r²SCAN", "starting_structure": "a calculated one from the Materials Project"}, "values": {"refractive_index_at_long_wavelengths": 1.35, "electronic_permittivity": 1.82, "refractive_index_at_589_nm": 1.35, "abbe_number": 110, "onset_of_direct_absorption_at_1_per_μm_eV": 8.81, "onset_above_band_gap_eV": 0.45, "onset_of_direct_absorption_at_10_per_μm_eV": 9.2, "direct_absorption_at_589_nm_per_μm": 0, "efficiency_of_an_ideal_solar_cell_0.5_μm_thick_by_direct_absorption_percent": 0.0}, "measured": ["Measured on NaMgF3 (neighborite, Pnma): refractive index 1.364 (at 589 nm, mean, nearly isotropic).", "Measured on NaMgF3 (neighborite): refractive index 1.364 (at 589 nm, single value for anisotropic crystal)."], "ground_state": {"method": "r²SCAN", "program": "dft", "energy_above_hull_meV_per_atom": 50, "magnetic_order": "none"}, "notes_on_the_results": {"notes": ["Every transition is moved up by 1.29 eV, which makes the least direct gap 8.80 eV, as in HSE06. The band gap in HSE06 is 8.35 eV, and without phonons nothing is absorbed between the two.", "The transition across r²SCAN's least direct gap, at Γ, is allowed: its Kane energy 2|p|²/m is 6.99 eV, as a mean over polarisations. That is summed over the 3 transitions within about 0.03 eV of the lowest.", "Up to 16 eV, the mean ε₂, smoothed by 0.1 eV, has a peak of 1.2 at 14.6 eV.", "The remaining notes are on the crystal's structure and ground state.", "The crystal lies 50 meV per atom above another structure of this formula, a measured one (COD 9010943) in space group Pnma."]}, "run_times": {"this_property": ["HSE06 single point with band energies (5 atoms, 5×5×5 k-mesh, bands at 2 k-points): 6 s on 16 vCPUs (Intel Xeon 6975P-C).", "r²SCAN single point with independent-particle optics (5 atoms, 7×7×7 k-mesh, 37 bands, k·p interpolation between the k-points): 11 s on 4 vCPUs (AMD EPYC).", "r²SCAN single point with independent-particle optics (5 atoms, 7×7×7 k-mesh, 1 k-point for the optics, 12 empty bands): 4 s on 4 vCPUs (AMD EPYC).", "Together these used 2.6 vCPU-minutes."]}}